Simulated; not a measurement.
{"formula": "AgPdP2O7", "space_group": "C2", "property": "orbital make-up of the electronic states", "method": {"name": "r²SCAN, with Löwdin's projections of the states", "program": "our DFT code", "known_error": "In our tests on 61 crystals, our DFT code and VASP agreed within 0.05 eV on a centre and 1 point on a share nine times in ten, but another choice of orbitals often changes a share by 10 to 60% of itself, and typically moves a centre by 0.1 eV, or by 0.3 for an early metal's d and 0.7 for a metal's p."}, "notes": ["Our DFT code projects the states on free atoms' orbitals, made orthogonal by Löwdin's method, and our own script averages over energy, so counts and shares are approximate.", "A shell's centre is the mean energy of the middle 80% of its filled states, over all its element's atoms, and its marks are the means around their 10% and 90% points. Its count includes its share of the bonds, so a formally empty shell has one too.", "Energies are from the valence-band top, and states are counted down to −12 eV. A shell may have gaps between its marks, so its centre is a mean and needn't be a level. Weight in a distant band can pull a mark far out, and the centre too.", "The shares of the highest filled and the lowest empty state are means over any states that are degenerate with them. Those within 0.3 eV can differ, since a flatter band nearby can outweigh that state.", "The rest of the states lies in shells that aren't named, such as most elements' outer s, or in no orbital, as between the atoms. Most metals' empty p shells aren't projected on, so their neighbours' counts and shares take in part of that weight.", "The remaining notes are on the crystal's structure and ground state.", "r²SCAN can choose the wrong magnetic order, or give one to a crystal that really has none."], "caution": "Some of these results are doubtful; see the notes after them.", "structure": {"cell": {"a": 6.896, "b": 8.82, "c": 4.496, "beta": 104.25}, "sites": [["Ag", "2a", 0, 0, 0], ["Pd", "2a", 0, 0.3873, 0], ["P", "4c", 0.2039, 0.7105, 0.4167], ["O", "2b", 0, 0.7585, 0.5], ["O", "4c", 0.1361, 0.2023, 0.2756], ["O", "4c", 0.1861, 0.5582, 0.2613], ["O", "4c", 0.2418, 0.8448, 0.2242]], "relaxed_in": "r²SCAN", "starting_structure": "a calculated one from the Open Quantum Materials Database"}, "values": {"filled_shells": {"Ag 4d": {"electrons_per_atom": 9.6, "centre_eV": -2.34, "lower_mark_eV": -4.7, "upper_mark_eV": -1.0}, "Pd 4d": {"electrons_per_atom": 8.3, "centre_eV": -2.46, "lower_mark_eV": -5.9, "upper_mark_eV": -0.8}, "P 3p": {"electrons_per_atom": 1.1, "centre_eV": -6.52, "lower_mark_eV": -10.4, "upper_mark_eV": -2.8}, "O 2p": {"electrons_per_atom": 5.0, "centre_eV": -4.25, "lower_mark_eV": -7.9, "upper_mark_eV": -1.3}}, "shares_within_0.3_eV_of_the_valence_band_top_percent": {"O 2p": 38, "Pd 4d": 32, "Ag 4d": 22, "P 3p": 1, "the rest": 7}, "shares_within_0.3_eV_of_the_conduction_band_bottom_percent": {"O 2p": 44, "Ag 4d": 33, "Pd 4d": 18, "P 3p": 1, "the rest": 4}, "shares_of_the_highest_filled_state_percent": {"O 2p": 42, "Pd 4d": 31, "Ag 4d": 20, "the rest": 7}, "shares_of_the_lowest_empty_state_percent": {"O 2p": 42, "Ag 4d": 35, "Pd 4d": 16, "P 3p": 2, "the rest": 5}}, "ground_state": {"method": "r²SCAN", "program": "our DFT code", "energy_above_hull_meV_per_atom": 40, "magnetic_order": "antiferromagnetic"}, "notes_on_the_results": {"notes": ["What a shell has below the lowest energy that is counted, as in the 2s bands of N, O and F, is left out, so its count can be short. That limit may run through a band here, so the marks and centres of P 3p may depend on it.", "The remaining notes are on the crystal's structure and ground state.", "Without a U, the gap in r²SCAN of a compound with moments on an open d shell can be several times too narrow."]}, "run_times": {"this_property": ["Our DFT code, r²SCAN single point with density of states (22 atoms, 144 k-points, 847-point k-mesh for the density of states, spin-polarised): 1.8 min on 16 vCPUs (AMD EPYC)."]}}